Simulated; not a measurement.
{"formula": "LuV0.75Ni0.25O3", "space_group": "Pnma", "property": "random alloy", "of": {"alloy": "LuV1-xNixO3", "x": 0.25}, "method": {"name": "r²SCAN+U (U = 1 eV on V and 2.4 eV on Ni) on a special quasirandom cell of 80 atoms, at 0 K and without the entropy of mixing; the gap is HSE06's without spin–orbit coupling, from that cell's highest filled level to its lowest empty one", "program": "The DFT code, and icet 4.0 for the arrangement", "known_error": "In our tests on 44 magnetic insulators of 3d metals, HSE06 missed the measured gap, mostly an edge of absorption, by 0.7 eV on average, and was usually too wide."}, "notes": ["The gap is that of one small arrangement, whose outermost levels may lie on a few atoms, so it can differ in a larger cell.", "In our tests two codes' mixing energies differed by up to 1.3 meV per atom, which here would be 0.03 eV in the interaction parameter.", "HSE06 can hold up the moments of an open d shell, and open a false gap in a compound that is really a metal, or make a real gap far too wide.", "r²SCAN+U can choose the wrong magnetic order for an end member, or give one to a crystal that really has none.", "The cell holds only 4 Ni atoms, so it is a rough stand-in for a random alloy.", "The distances are means over each shared site's 6 nearest atoms.", "The formation energy is relative to hcp Lu (ferromagnetic in r²SCAN, unlike the real metal; the moments lower that metal by about 25 meV per Lu atom), V's fitted energy, Ni's fitted energy and O₂'s fitted energy."], "caution": "Some of these results are doubtful; see the notes after them.", "values": {"band_gap_eV": 1.67, "mixing_energy_meV_per_atom": -54.6, "interaction_parameter_eV_per_shared_site": -1.456, "formation_energy_eV_per_atom": -3.115, "net_spin_moment_μB_per_atom": 0.35, "mean_sizes_of_spin_moments_in_atomic_spheres_μB": {"V": 1.28, "Ni": 1.67}, "density_g_per_cm3": 8.47, "volume_Å3_per_atom": 10.82, "volume_above_vegards_law_percent": 0.4, "mean_nearest_neighbour_distances_Å": {"V–O": 1.99, "Ni–O": 2.06}}, "structure": {"cell": {"a": 5.574, "b": 7.499, "c": 5.179}, "sites": [["Lu", "4c", 0.0744, 0.25, 0.4775], [{"V": 0.75, "Ni": 0.25}, "4a", 0, 0, 0], ["O", "4c", 0.4533, 0.25, 0.6228], ["O", "8d", 0.192, 0.5617, 0.6878]], "relaxed_in": "r²SCAN+U", "starting_structure": "one between the relaxed LuVO3 and LuNiO3, both begun in the structure of LuVO3, which is a calculated one from the Materials Project"}, "ground_state": {"method": "r²SCAN+U", "program": "dft", "energy_above_hull_meV_per_atom": 29}, "notes_on_the_results": {"notes": ["Among measured and predicted phases the hull is of LuVO4 (I4_1/amd), LuVO3 (Pnma), Lu2O3 (Ia-3) and Ni, and lies 84 meV per atom below the end members in this structure, from which the mixing energy is taken.", "The cell's spins were started in the ferromagnetic order that was found for LuVO3, but any on Ni as they lie in LuNiO3, with its ions' orbitals filled as in the end members. No other start was tried, so a lower state may exist, and a real alloy's spins may be disordered. The mixing energy is taken from each end member's own lowest state, which for LuNiO3 is ferromagnetic.", "The structure is the supercell's average, in LuVO3's symmetry, and the atoms lie up to 0.13 Å from its sites. A learned potential took the relaxation's first steps, and DFT finished it.", "The lowest calculated mixture of competing phases rests on the fitted energy of Ni, with which that metal's compounds are usually off by 0.1 eV for each of its atoms, and seldom by over 0.3. Alloys and other metal-rich compounds of Ni are left out in r²SCAN+U, and one of them might lower the mixture."]}, "run_times": {"this_property": ["r²SCAN+U single point, 14 runs (20 atoms): from 8 s (24 k-points, spin-polarised, light settings) to 52 s (180 k-points, spin-polarised) on 4 vCPUs, summing to 6.1 min.", "r²SCAN+U single point, 17 runs (spin-polarised): from 15 s (20 atoms, 54 k-points, light settings) to 63 s (40 atoms, 96 k-points) on 16 vCPUs (AMD EPYC), summing to 8.3 min.", "r²SCAN+U search for the lowest filling of the orbitals, 6 runs (20 atoms, 18 k-points, spin-polarised, light settings): 28 s to 14 min each on 4 vCPUs, summing to 18 min.", "r²SCAN+U relaxation (20 atoms, 90 k-points, spin-polarised, 9 steps): 2.0 min on 4 vCPUs (AMD EPYC 9R45).", "r²SCAN+U relaxation, 2 runs (spin-polarised, 4 steps): 45 s (20 atoms, 192 k-points) and 65 s (40 atoms, 3×3×3 k-mesh) on 16 vCPUs (AMD EPYC).", "r²SCAN+U single point with band energies, 3 runs (20 atoms, 192 k-points, spin-polarised): from 30 s (bands at 7 k-points) to 2.5 min (bands at 74 k-points) on 4 vCPUs, summing to 4.3 min.", "The learned potential PET-OMat, first guess at the structure, which DFT may not use (20 atoms): 9 s on 4 vCPUs (Intel Xeon).", "r²SCAN+U single point, 9 runs (20 atoms): from 16 s (24 k-points, spin-polarised, light settings) to 31 s (48 k-points, spin-polarised) on 4 vCPUs (AMD EPYC), summing to 3.6 min.", "r²SCAN+U single point, 21 runs (spin-polarised): from 9 s (20 atoms, 210 k-points, light settings) to 55 s (40 atoms, 80 k-points, light settings) on 16 vCPUs, summing to 10 min.", "r²SCAN+U single point (80 atoms, 5×5×5 k-mesh, spin-polarised): 17 min on 32 vCPUs (AMD EPYC).", "r²SCAN+U relaxation, 10 runs (spin-polarised): from 34 s (20 atoms, 200 k-points, 6 steps) to 22 min (80 atoms, 60 k-points, 5 steps) on 16 vCPUs (AMD EPYC), summing to 30 min.", "r²SCAN+U single point with band energies, 6 runs (20 atoms, 420 k-points, spin-polarised): from 31 s (bands at 30 k-points) to 73 s (bands at 302 k-points) on 16 vCPUs (AMD EPYC), summing to 4.8 min.", "r²SCAN+U single point with band energies, 3 runs (80 atoms, 5×5×5 k-mesh, spin-polarised): from 18 min (bands at 63 k-points) to 22 min (bands at 51 k-points) on 32 vCPUs (AMD EPYC), summing to 60 min.", "The learned potential PET-OMat, relaxations of the shaken end members, with the choice of their supercell (80 atoms): 42 s on 4 vCPUs (AMD EPYC).", "icet and the learned potential PET-OMat, search for a special quasirandom structure, and its relaxation to start DFT from (80 atoms): 4.5 min on 4 vCPUs (AMD EPYC).", "r²SCAN+U relaxation, unconverged (80 atoms, 60 k-points, spin-polarised, 6 steps): 39 min on 16 vCPUs (AMD EPYC).", "HSE06 single point with band energies (80 atoms, 8 k-points, bands at 2 k-points, spin-polarised): 8.6 min on 32 vCPUs (AMD EPYC).", "Together these used 73 vCPU-hours.", "Its runs, timed or not, include those on its pure end members."]}}